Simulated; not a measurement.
{"formula": "W2O4(PO4)", "space_group": "P2_12_12_1", "property": "a calculation that gave no result", "of": {"calculation": "the spins' linear response", "settings": {"transition": "Curie", "functional": "r2SCAN"}}, "method": {"name": "the spins' linear response, for the crystal as relaxed in r²SCAN+U (U = 3 eV on W)", "program": "dft"}, "notes": ["The remaining notes are on the crystal's structure and ground state.", "The magnetic orders were compared without spin–orbit coupling, which is strong on W, and can change which is lowest.", "r²SCAN+U can choose the wrong magnetic order, or give one to a crystal that really has none.", "A U can give moments to a compound with one d electron that really has none, as it does the metal SrVO₃, and VO₂, whose ions really pair."], "caution": "The crystal's structure or ground state is in some doubt; see the notes after the results.", "structure": {"cell": {"a": 5.296, "b": 6.606, "c": 17.438}, "sites": [["W", "4a", 0.2423, 0.0884, 0.4556], ["W", "4a", 0.2442, 0.7467, 0.6274], ["P", "4a", 0.2333, 0.4497, 0.312], ["O", "4a", 0.0233, 0.5617, 0.5874], ["O", "4a", 0.0235, 0.0529, 0.1789], ["O", "4a", 0.018, 0.9011, 0.4025], ["O", "4a", 0.0351, 0.7311, 0.0047], ["O", "4a", 0.052, 0.408, 0.8341], ["O", "4a", 0.2332, 0.6093, 0.7281], ["O", "4a", 0.2424, 0.2589, 0.3615], ["O", "4a", 0.2458, 0.9088, 0.5412]], "relaxed_in": "r²SCAN+U (U = 3 eV on W)", "starting_structure": "a measured one from the Crystallography Open Database"}, "ground_state": {"method": "r²SCAN+U", "program": "dft", "energy_above_hull_meV_per_atom": 0, "magnetic_order": "ferromagnetic", "kind_of_order_is_decided_in_this_method": false}, "notes_on_the_results": {"notes": ["The calculation in r²SCAN gave no ordering temperature. The response leaves out the U with which the crystal was relaxed. In this calculation the moments die, so there is nothing to couple.", "The remaining notes are on the crystal's structure and ground state.", "The magnetic order is undecided, since the lowest states are too close to rank with confidence.", "The ground state's Fermi level lies about 1.1 eV above a gap of about 1.4 eV, with 4 electrons between them for every 44 atoms.", "The crystal comes out as a metal with its U, which suits insulators: a U favours moments, and an order of charges or orbitals that would open a gap can be missed."]}, "run_times": {"this_calculation": ["r²SCAN single point (44 atoms, 24 k-points, spin-polarised, light settings): 65 s on 16 vCPUs (AMD EPYC)."]}}